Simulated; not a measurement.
{"step": "HCOOH* → COOH* + H*", "covered_by": "I*, 6 in the cell, or 5.3 a nm²", "face": "Mo(110)", "about": "Part of a network of reactions for the thermal atomic layer deposition of Mo on itself. The slab was cut from the crystal at rev-vdW-DF2's lattice (a = 3.149 Å), and is 6.7 Å thick, with its lowest 50% of atoms held. In rev-vdW-DF2's tests of this slab with Cl, CO and an adatom, a finer k-mesh than the energies' moved an energy of adsorption by up to 0.03 eV (1.5%), a wider cell (where the site was the same) by 0.02 eV (0.8%), and more held layers by 0.02 eV (0.9%), where the percentages are of those energies' mean size. ", "method": "Plane-wave PAW DFT in our DFT code. rev-vdW-DF2 made the structures and vibrations, from starts that learned potentials proposed, and r²SCAN+rVV10, optB88-vdW and RPBE are single points on those structures. optB88-vdW is close kin to rev-vdW-DF2, so their agreement shows little. RPBE has no dispersion, so it binds large fragments too weakly, to the slab and to each other. A star marks what is adsorbed. Energies are electronic, with no zero-point energy unless they say so. PET-MAD ran with D3 dispersion. The slab is Mo64, with its lowest 32 atoms held, in a cell of 1.12 nm² by 22.5 Å, with a dipole correction. Its k-mesh is 2×2 shifted for structures and 3×3 for energies, which are extrapolated from a Gaussian smearing of 0.2 eV. Each energy had a search for lower electronic states. rev-vdW-DF2's also tested for a magnet, and the other methods have spin only where it found one. In a bond or a structure the slab's atoms are marked (s) and the layer's (l), and z is from the slab's highest atom under the layer alone. Atoms count as bonded within 1.22 times the sum of their covalent radii plus 0.1 Å, and hollows of different stacking aren't told apart. Wavenumbers are with the slab held still, so by the reduced mass the stretch of a bond to one of its atoms is too low, by up to about half where that atom is much the lighter. The layer is held still too, so the stretch of a heavy atom's bond to one of its light atoms can be several times too low. The layer's copies are spectators, and whatever the equation names is added to them. Every structure has that same count, which stay whole on the slab but are arranged anew, and its energy is taken against the layer alone, as its own search arranged it, which needn't be the lowest way. What is added can squeeze the spectators into the rest of a small cell, which can cost more than on a wide face at this coverage. Only a metal atom that is added, bare or in a complex, may bond to spectators, and not if one of its ligands is their like. Any other bond to one counts as another species, and so as another step. Whether such a layer would form, or last at a process's temperature, isn't tested here. Each reactant and product is at its lowest found, in a cell of its own with the whole layer.", "the_layer_alone_in_rev-vdW-DF2": {"copies_by_their_bonds": {"I to 3 Mo": 6}}, "search": "The learned potential PET-MAD began 18 scans and 40 guesses with the bonds half made, tried tops in 80 further arrangements of the spectators, and refined the lowest. DFT tried 3 of its lowest paths, and a lower one may exist. Moves between sites, of the spectators too, are taken to be faster than the step.", "known_errors": ["Against 15 barriers of small molecules on Ru, Rh, Ir and NiAl, derived from measurements (three are those of functionals that match molecular beams, one of them RPBE), the mean absolute error was 0.41 eV (46% of the mean size) in rev-vdW-DF2, 0.50 (55%) in r²SCAN+rVV10, 0.35 (39%) in optB88-vdW and 0.16 (18%) in RPBE. On average rev-vdW-DF2 put the 7 from the gas 0.56 eV (77%) too low, the 5 splittings on the surface 0.29 eV (31%) too low and the 3 recombinations 0.28 eV (22%) too high. In rev-vdW-DF2, 29 differences between them of over 0.2 eV (0.87 on average) were 58% off, and 86% had the right sign. So rev-vdW-DF2 missed our pass mark (0.2 eV and 25%, with differences under 50% off and 85% right in sign). RPBE met it. Trends between faces are barely tested. No measured case had a halogen, a precursor or a large ligand, or was on Mo or a silicide.", "That check is of clean faces. Among spectators only two values were checked, water's binding among O on Ru and CO's barrier to burning among O on Rh (with 0.44 of a layer, against the measured 0.5), and the mean absolute error was 0.18 eV (20% of the mean size) in rev-vdW-DF2, 0.33 (37%) in r²SCAN+rVV10, 0.18 (21%) in optB88-vdW and 0.27 (30%) in RPBE. These are too few for a pass.", "A lower arrangement may exist. A fragment that is no step's reactant has seldom had such a start.", "Of 161 random states and tops on covered faces, a search twice as long from another seed found one lower by over 0.1 eV for 29 (18%), by 1.12 eV at most, and only a higher one for 25. It found one for 1 of the 2 that had none.", "In 14 random cases with no spin in the narrower cells, VASP's r²SCAN+rVV10 gave the saddles' heights over their two ends within 0.008 eV of this program's on average (1.0% of their mean size), and 0.04 eV at worst."], "outcome": "The top is a saddle that was converged on DFT's forces, with a negative curvature along its mode. DFT relaxations from its two sides gave the structures before and after it. Those could stop at 0.05 eV/Å, so either may be a shelf and no true minimum.", "top_above_the_reactants_eV": {"covered": {"rev-vdW-DF2": 0.35, "r²SCAN+rVV10": 0.4, "optB88-vdW": 0.41, "RPBE": 0.23, "range": "0.18 eV, 52% of their mean size (0.06 eV without RPBE)"}, "clean": {"rev-vdW-DF2": 0.42, "r²SCAN+rVV10": 0.41, "optB88-vdW": 0.49, "RPBE": 0.29}}, "top_above_the_free_molecule_eV": {"covered": {"rev-vdW-DF2": -0.49, "r²SCAN+rVV10": -0.68, "optB88-vdW": -0.41, "RPBE": 0.7, "range": "1.38 eV, 242% of their mean size (0.27 eV without RPBE)", "signs": "differ, but only by RPBE's"}, "clean": {"rev-vdW-DF2": -1.27, "r²SCAN+rVV10": -1.53, "optB88-vdW": -1.23, "RPBE": -0.38}}, "top_above_the_products_eV": {"covered": {"rev-vdW-DF2": 0.91, "r²SCAN+rVV10": 0.96, "optB88-vdW": 0.92, "RPBE": 0.92, "range": "0.05 eV, 5% of their mean size (0.05 eV without RPBE)"}, "clean": {"rev-vdW-DF2": 0.84, "r²SCAN+rVV10": 0.94, "optB88-vdW": 0.83, "RPBE": 0.79}}, "reaction_energy_eV": {"covered": {"rev-vdW-DF2": -0.56, "r²SCAN+rVV10": -0.56, "optB88-vdW": -0.51, "RPBE": -0.69, "range": "0.18 eV, 31% of their mean size (0.05 eV without RPBE)", "signs": "agree"}, "clean": {"rev-vdW-DF2": -0.42, "r²SCAN+rVV10": -0.53, "optB88-vdW": -0.34, "RPBE": -0.51}}, "rise_of_the_top_from_the_clean_face_eV": {"rev-vdW-DF2": 0.78, "r²SCAN+rVV10": 0.84, "optB88-vdW": 0.82, "RPBE": 1.08, "range": "0.30 eV, 34% of their mean size (0.06 eV without RPBE)", "signs": "agree"}, "rates": {"about": "By transition-state theory, at kT/h over the highest in free energy of the top and the two sides, with no tunnelling, diffusion or count of equivalent paths. Where two fragments meet, a constant is per site, and is to be multiplied by both coverages. The adsorbate's atoms vibrate harmonically on a rigid slab, with imaginary modes and those under 50 cm⁻¹ raised to that, which understates the entropy of what is loosely bound. They leave out the layer's own vibrations and the entropy of its arrangements.", "°C": [200, 300, 400], "forward": {"rev-vdW-DF2_zero_point_change_to_the_top_eV": -0.13, "rev-vdW-DF2_prefactor_over_the_top_at_300_°C_per_s": "1.5e+13", "log10_rate_constant_per_s": {"rev-vdW-DF2": [10.7, 11.2, 11.6], "r²SCAN+rVV10": [10.1, 10.7, 11.1], "optB88-vdW": [10.1, 10.7, 11.1], "RPBE": [12.0, 12.3, 12.5], "range": [1.9, 1.6, 1.4], "range_without_RPBE": [0.6, 0.5, 0.5]}}, "backward": {"rev-vdW-DF2_zero_point_change_to_the_top_eV": -0.02, "rev-vdW-DF2_prefactor_over_the_top_at_300_°C_per_s": "6.2e+12", "log10_rate_constant_per_s": {"rev-vdW-DF2": [3.3, 5.0, 6.2], "r²SCAN+rVV10": [2.7, 4.5, 5.8], "optB88-vdW": [3.2, 4.9, 6.1], "RPBE": [3.2, 4.9, 6.1], "range": [0.6, 0.5, 0.4], "range_without_RPBE": [0.6, 0.5, 0.4]}}, "from_the_gas": {"about": "Of an ideal gas that is trapped at every collision, and then either leaves or takes this step, on 15 sites a nm². It assumes a free way to where the path begins, which may be a ready hole in the layer, so the real chance may be orders of magnitude lower.", "collisions_per_site_and_s_at_10_Pa": [12000.0, 11000.0, 10000.0], "log10_chance_per_collision_if_the_way_in_is_free": {"rev-vdW-DF2": [0.0, -0.2, -0.5], "r²SCAN+rVV10": [0.0, 0.0, 0.0], "optB88-vdW": [-0.2, -0.6, -1.0], "RPBE": [-11.4, -10.2, -9.3], "range": [11.4, 10.2, 9.3], "range_without_RPBE": [0.2, 0.6, 1.0]}}}, "in_rev-vdW-DF2": {"apart": {"HCOOH*": "O to 2 Mo; C to 3 Mo; O to 1 Mo", "H*": "H to 3 Mo", "COOH*": "O to 2 Mo; C to 2 Mo"}, "along_the_path": {"before": {"eV_against_the_top_on_the_structures_mesh": -0.02, "parting_C2–H3_Å": 1.25, "bonded": "O to 2 Mo; C to 2 Mo; H to 1 Mo"}, "top": {"eV_against_the_top_on_the_structures_mesh": 0.0, "parting_C2–H3_Å": 1.42, "bonded": "O to 2 Mo; C to 2 Mo; H to 1 Mo"}, "after": {"eV_against_the_top_on_the_structures_mesh": -0.43, "parting_C2–H3_Å": 2.31, "bonded": "O to 2 Mo; C to 3 Mo; H to 3 Mo"}}, "at_the_top": {"bonds_to_the_slab_Å": {"O1–Mo(s)": [2.19, 2.23], "C2–Mo(s)": [2.14, 2.69], "H3–Mo(s)": [1.8]}, "own_bonds_Å": {"O1–C2": 1.35, "C2–O4": 1.36, "O4–H5": 0.98}, "bader_charge_e": -0.92, "bader_charges_e": {"O1": -1.11, "C2": 0.83, "H3": -0.12, "O4": -1.07, "H5": 0.56}, "work_function_eV": {"the_layer_alone": 4.17, "with_it": 4.22}, "wavenumbers_cm-1": "435i 143 150 262 271 363 498 540 676 821 1001 1129 1269 1715 3554", "to_the_nearest_spectators_Å": ["H3–I(l) 2.80", "H3–I(l) 3.25", "O4–I(l) 3.33"], "structure_Å": "O1 0.00 0.00 1.69; C2 1.31 0.32 1.71; H3 1.35 1.73 1.53; O4 1.84 0.11 2.95; H5 2.80 0.30 2.89; Mo(s) 0.10 -1.27 -0.09; Mo(s) -0.88 1.26 0.07; Mo(s) 2.01 1.25 -0.08; I(l) -0.94 3.10 2.36; I(l) 2.69 4.59 2.30; I(l) 2.83 -3.00 2.30"}}, "notes": ["In RPBE the reactant lies above the free molecule at this structure, so barriers and rates from that state mean little there."], "doubts": ["The barrier to getting through the layer from the gas has no estimate here, and may be what limits this step."], "run_times": ["a search for a fragment's layers with the learned potential PET-MAD (74 atoms): 528 s on 16 vCPUs (AMD EPYC).", "anneals by molecular dynamics, and relaxations with a learned potential, and not DFT (70 atoms): 91 s on one shared H100.", "relaxations with a learned potential, and not DFT (70 atoms): 1 s on one shared H100.", "rev-vdW-DF2 relaxation of a slab in our DFT code, 5 runs (70 atoms): 46 to 97 s each on 16 vCPUs (AMD EPYC, Intel Xeon).", "rev-vdW-DF2 single point on a slab in our DFT code, with a search for lower electronic states, 3 runs (70 to 75 atoms): 26 to 301 s each on 16 vCPUs (AMD EPYC).", "a search for a fragment's poses with the learned potential PET-MAD (69 atoms): 295 s on 16 vCPUs (AMD EPYC).", "a search for a step's saddles with the learned potential PET-MAD, 2 runs (69 to 75 atoms): 465 to 1,267 s each on 16 vCPUs (AMD EPYC, Intel Xeon).", "a search for a fragment's poses among spectators with the learned potential PET-MAD (75 atoms): 374 s on 16 vCPUs (Intel Xeon).", "rev-vdW-DF2 search for a saddle and its ends in our DFT code, with the learned potential PET-MAD choosing the steps (75 atoms): 2,242 s on 16 vCPUs (Intel Xeon).", "r²SCAN+rVV10 single point on a slab in our DFT code, with a search for lower electronic states, 2 runs (70 to 75 atoms): 145 to 207 s each on 16 vCPUs (AMD EPYC).", "optB88-vdW single point on a slab in our DFT code, with a search for lower electronic states, 2 runs (70 to 75 atoms): 42 to 62 s each on 16 vCPUs (AMD EPYC).", "RPBE single point on a slab in our DFT code, with a search for lower electronic states, 2 runs (70 to 75 atoms): 35 to 52 s each on 16 vCPUs (AMD EPYC).", "rev-vdW-DF2 force constants of an adsorbate by finite differences in our DFT code (75 atoms): 442 s on 16 vCPUs (AMD EPYC)."]}